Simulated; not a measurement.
{"formula": "Ag2TiTe3", "space_group": "C2/m", "property": "orbital make-up of the electronic states", "method": {"name": "r²SCAN+rVV10, with Löwdin's projections of the states", "program": "our DFT code", "known_error": "In our tests on 61 crystals, our DFT code and VASP agreed within 0.05 eV on a centre and 1 point on a share nine times in ten, but another choice of orbitals often changes a share by 10 to 60% of itself, and typically moves a centre by 0.1 eV, or by 0.3 for an early metal's d and 0.7 for a metal's p."}, "notes": ["Our DFT code projects the states on free atoms' orbitals, made orthogonal by Löwdin's method, and our own script averages over energy, so counts and shares are approximate.", "A shell's centre is the mean energy of the middle 80% of its filled states, over all its element's atoms, and its marks are the means around their 10% and 90% points. Its count includes its share of the bonds, so a formally empty shell has one too.", "Energies are from the valence-band top, and states are counted down to −12 eV, or −17 for Ti 3d, Te 5s and Te 5p. A shell may have gaps between its marks, so its centre is a mean and needn't be a level. Weight in a distant band can pull a mark far out, and the centre too.", "The shares of the highest filled and the lowest empty state are means over any states that are degenerate with them. Those within 0.3 eV can differ, since a flatter band nearby can outweigh that state.", "The rest of the states lies in shells that aren't named, such as most elements' outer s, or in no orbital, as between the atoms. Most metals' empty p shells aren't projected on, so their neighbours' counts and shares take in part of that weight.", "These states are calculated without spin–orbit coupling, which would split Te 5p.", "The remaining notes are on the crystal's structure and ground state.", "r²SCAN+rVV10 puts Cu's and Ag's filled d levels too high, so such a compound's gap is typically 0.6 to 1.1 eV too narrow, and can close."], "structure": {"cell": {"a": 20.649, "b": 4.11, "c": 7.399, "beta": 90.65}, "sites": [["Ag", "4i", 0.0352, 0, 0.1626], ["Ag", "4i", 0.2924, 0, 0.5467], ["Ti", "4i", 0.3526, 0, 0.9293], ["Te", "4i", 0.1026, 0, 0.8431], ["Te", "4i", 0.2409, 0, 0.191], ["Te", "4i", 0.4216, 0, 0.6256]], "relaxed_in": "r²SCAN+rVV10", "starting_structure": "a calculated one, made by putting other elements into a structure from the Materials Project or the Crystallography Open Database and relaxing it with the learned potential PET-OMat"}, "values": {"filled_shells": {"Ag 4d": {"electrons_per_atom": 9.8, "centre_eV": -4.8, "lower_mark_eV": -5.7, "upper_mark_eV": -3.1}, "Ti 3d": {"electrons_per_atom": 2.8, "centre_eV": -2.21, "lower_mark_eV": -5.6, "upper_mark_eV": -0.8}, "Te 5s": {"electrons_per_atom": 1.8, "centre_eV": -11.52, "lower_mark_eV": -12.2, "upper_mark_eV": -7.9}, "Te 5p": {"electrons_per_atom": 4.5, "centre_eV": -2.98, "lower_mark_eV": -5.5, "upper_mark_eV": -1.0}}, "shares_within_0.3_eV_of_the_valence_band_top_percent": {"Te 5p": 67, "Ti 3d": 18, "Ag 4d": 9, "Te 5s": 1, "the rest": 5}, "shares_within_0.3_eV_of_the_conduction_band_bottom_percent": {"Ti 3d": 81, "Te 5p": 9, "Ag 4d": 2, "Te 5s": 1, "the rest": 7}, "shares_of_the_highest_filled_state_percent": {"Te 5p": 77, "Ti 3d": 9, "Ag 4d": 8, "Te 5s": 1, "the rest": 5}, "shares_of_the_lowest_empty_state_percent": {"Ti 3d": 87, "Te 5p": 5, "Ag 4d": 1, "Te 5s": 1, "the rest": 6}}, "ground_state": {"method": "r²SCAN+rVV10", "program": "our DFT code", "energy_above_hull_meV_per_atom": 42, "magnetic_order": "none"}, "run_times": {"this_property": ["Our DFT code, r²SCAN+rVV10 single point with density of states (12 atoms, 196 k-points, 1,568-point k-mesh for the density of states): 91 s on 16 vCPUs (AMD EPYC)."]}}